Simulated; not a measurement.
{"formula": "Co3Ni2", "space_group": "R-3m", "property": "magnetocrystalline anisotropy and orbital moments", "method": {"name": "r²SCAN with spin–orbit coupling, in the projected form, by second variation, summed by tetrahedra", "program": "dft", "known_error": "On 20 ferromagnetic metals in our tests, given their measured structures and orders, it had the measured easy direction for 16 and the anisotropy constant within a factor of two for 10, but another order can reverse its sign. r²SCAN has no unique form for spins that can tilt. On 60 random magnets with small cells, in the DFT code but with smearing, older PAW data and coarser k-meshes, the spin–orbit part in its multicollinear form, which we trust less, differed from the projected form's by a median of 21%, and had the other sign for 6. In the projected form, second variation came within 10% of self-consistent runs for 56 of the 58 of those that had both."}, "notes": ["The anisotropy field is 2K/M, the magnetic hardness is √(K/μ₀M²), and the bound on the energy product is for a coercivity as large as that field.", "The anisotropy is for 0 K, and includes the dipolar energy. We haven't tested the orbital moments against measurements.", "An element's sites are numbered as they come in the structure.", "The remaining notes are on the crystal's structure and ground state.", "r²SCAN puts the magnetic metals Cr, Fe and Co too low in energy beside many of their compounds, so one that has been made can seem unstable, most of all where that element is among its competing phases.", "r²SCAN can give a metal moments that are too large, or that the real one lacks, and can choose the wrong order."], "values": {"anisotropy_constant_MJ_per_m3": 0.44, "anisotropy_energy_meV_per_magnetic_atom": 0.029, "easy_axis": "c", "direction_is_clear_of_the_k_point_error": true, "anisotropy_field_T": 0.72, "magnetic_hardness_parameter": 0.49, "bound_on_the_energy_product_kJ_per_m3": 461, "spin_magnetisation_T": 1.52, "orbital_moments_μB": {"spins along c": {"Co1": 0.078, "Co2": 0.076, "Ni": 0.051}, "spins along a": {"Co1": 0.074, "Co2": 0.08, "Ni": 0.048}}}, "measured": ["Measured on Ni0.4Co0.6 (alloy, fcc, Fm-3m): saturation magnetisation 1.4 T."], "structure": {"cell": {"a": 2.465, "c": 30.355}, "sites": [["Co", "3a", 0, 0, 0], ["Co", "6c", 0, 0, 0.4], ["Ni", "6c", 0, 0, 0.2001]], "relaxed_in": "r²SCAN", "starting_structure": "a calculated one from the Alexandria database"}, "ground_state": {"method": "r²SCAN", "program": "dft", "energy_above_hull_meV_per_atom": 31, "magnetic_order": "ferromagnetic"}, "notes_on_the_results": {"notes": ["Spin–orbit coupling is added to the collinear state by second variation. In r²SCAN the spin moments within atomic spheres are Co1 1.93, Co2 1.98, Ni 0.77 μB. The magnetic atoms are taken to be those of Co1, Co2 and Ni.", "The easy axis is c. Spins at right angles to it, along a, cost 0.0292 meV per magnetic atom more, so K = 0.44 MJ/m³, to within about 0.05 from the k-points and how they are summed.", "In meV per magnetic atom, the energy along a less that along c is made of +0.040 from spin–orbit coupling in second variation with smearing, −0.001 from removing the smearing and −0.010 from the dipolar fields between the atoms (without a sample's shape). Half the change in each element's spin–orbit energy is Co +0.013, Ni +0.028. That splits what two elements cause together equally between them, and would add up to the first part if second order were exact.", "Orbital moments are means over a site's atoms, projected on orthogonalised (Löwdin) atomic orbitals, in second variation, and positive where parallel to the atom's spin.", "The dipolar part is summed over the spin density of the run without spin–orbit coupling. It leaves out each atom's field on itself, taking an atom to be all the points that lie nearest to it. With touching spheres as the atoms, it would be −0.0095 meV per magnetic atom, in place of −0.0096.", "In its projected form, r²SCAN sees the spin density only along the direction that is being tested, so a tilt of the spins away from that direction has no exchange field.", "The finest k-mesh has 5,400 points. The directions' energies are summed on it by tetrahedra, which have no smearing but converge more slowly with the k-mesh. The density, the spin and orbital moments and the elements' shares have a Gaussian smearing of 0.1 eV. The PAW data and the cutoff, of 561 eV, are the defaults of the DFT code.", "The remaining notes are on the crystal's structure and ground state.", "Another structure of this formula, one built by analogy with a form of Fe₃Ni₂, in space group P4/mmm, lies 11 meV per atom below the crystal."]}, "run_times": {"this_property": ["r²SCAN single point (5 atoms, 675 k-points, spin-polarised): 29 s on 4 vCPUs (Intel Xeon).", "NumPy and SciPy, dipolar sum over the spin density: 6 s on 4 vCPUs (Intel Xeon).", "r²SCAN single point with force-theorem magnetic anisotropy, continued from the converged state (5 atoms, 675 k-points, 5,400-point k-mesh for the non-self-consistent bands, spin-polarised): 7.0 min on 4 vCPUs (Intel Xeon).", "Together these used 30 vCPU-minutes."]}}